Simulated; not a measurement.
{"title": "First ligand exchange, on β-Si₃N₄(0001) with 6.0 NH₂ and 6.0 NH per nm²: VO(OiPr)₃ binds at N–H and loses OiPr as iPrOH", "sort": "first ligand exchange", "process": "Steps of this sort occur in a precursor's half-cycle of atomic layer deposition. These molecules and this surface are one of many combinations that were calculated for comparison, and need not be a working process.", "equation": "N–H* + VO(OiPr)₃ → N–VO(OiPr)₂* + iPrOH", "notation": "A star marks what is bound to the surface. OiPr is isopropoxo.", "surface": "β-Si₃N₄(0001) with 6.0 NH₂ and 6.0 NH per nm²", "molecules": ["VO(OiPr)₃, triisopropoxooxovanadium", "iPrOH, isopropanol"], "series": [{"series": "on several surfaces: VO(OiPr)₃ binds at X–H and loses OiPr as iPrOH", "what_changes": "the surface", "here": "β-Si₃N₄(0001) with 6.0 NH₂ and 6.0 NH per nm²"}, {"series": "on β-Si₃N₄(0001) with 6.0 NH₂ and 6.0 NH per nm²: VOL₃ binds at N–H and loses L as HL", "what_changes": "the ligand L", "here": "OiPr"}], "method": {"slab": "The slab was cut from the bulk crystal, with five atomic planes. Its lowest layers are held at the bulk's places, and their cut bonds are capped with H. Its top was annealed with the learned potential PET-MAD-S 1.6, and r²SCAN+rVV10 then chose among several forms. The cell has r²SCAN+rVV10's own lattice constants. The crystal's own narrow channels run straight through the slab, to its held back. For this record DFT relaxed all but the 60 held atoms of the slab's 159 (Si₄₅N₆₉H₄₅), in a periodic cell of 13.16 by 13.16 Å at 120° (1.50 nm²) that is 27.5 Å high.", "dft": "Plane-wave PAW DFT in our DFT code, with a cutoff of 540 eV (around which the plane waves fade out), the Γ point alone, Gaussian smearing of 0.01 eV and a dipole correction. Each gas is one molecule in a box, at the same cutoff. Structures were converged on r²SCAN+rVV10's own forces, to 0.03 eV/Å unless a doubt says otherwise, by our optimiser, in which a learned potential only chooses the next point. Each energy is then a single point with a search for lower electronic states, magnetic ones included. The values in HSE06-D3(BJ), rev-vdW-DF2, RPBE and ωB97M-V are such single points on r²SCAN+rVV10's structures, and not those methods' own minima or saddles. RPBE has no dispersion term, so can put a state that dispersion binds, as it does a large adsorbed molecule, far too high.", "search": "Paths were searched with the potential PET-MAD (PET-MAD-S 1.6, learned from r²SCAN without spin), with D3(BJ) added. From 18 choices of reacting atoms it relaxed 268 poses with the bonds half made, tried to climb from 37 of them to saddles, and drove the bonds from 20 other starts, and found 39 paths, repeats included. The choices were of these sorts: at an NH₂ bonded to one Si, with that group's own hydrogen; at an NH bonded to two Si, with that group's own hydrogen; at an NH₂ bonded to one Si, with the proton of a neighbour, an NH bonded to two Si; at an NH bonded to two Si, with the proton of a neighbour, an NH₂ bonded to one Si; at an NH bonded to two Si, with that group's own hydrogen, from a start that also touches an NH₂ bonded to one Si; at an NH₂ bonded to one Si, with that group's own hydrogen, from a start that also touches an NH bonded to two Si; at an NH₂ bonded to one Si, with that group's own hydrogen, from a start that also touches an NH₂ bonded to one Si. A second learned potential made 176 further searches for saddles and relaxed 200 poses of the adsorbed gas. The path that is given began as the second potential's proposal. 8 of the lowest paths were then tried in DFT. The record gives one that runs downhill from the gas if there is one, and otherwise the lowest, preferring those without side reactions. Each saddle has a negative curvature in DFT, and was followed down on both sides. A lower path, or another reaction altogether, may exist. Any barrier between the gas and the path's start wasn't searched for in DFT.", "zero_point_terms": "They are harmonic, from the vibrations of 15 atoms at and around the reacting bonds, with all the others held. Each is for r²SCAN+rVV10's own states, and needn't suit a method whose value is between others. None is given for a value whose free molecule isn't wholly among those atoms.", "warnings": "The optimiser's points go through the program's interface for dynamics, which can warn of a trajectory's energy whenever the search jumps to an unrelated structure. A real change of electronic state at a given structure shows against its single point, and is then listed as a doubt."}, "known_errors": ["This sort of step missed our check against measurements. Against 4 measured apparent activation energies, of silanes with silica's OH and of water with Al–CH₃, with zero-point terms added, r²SCAN+rVV10 was off by 0.27 eV on average (31% of their mean size), and too low in 2. On the same structures the error was 0.26 eV (30%) in HSE06-D3(BJ), 0.28 eV (33%) in rev-vdW-DF2, 0.48 eV (56%) in RPBE. Of 5 differences over 0.3 eV between those cases, r²SCAN+rVV10 had the right sign in 3, and was off by 0.45 eV (55%) on average. One reference was measured in supercritical CO₂, and one is our slope through two measured rates. No barrier of a metal precursor, or on a nitride, was checked. As a rough test of energies, one molecule's ligand exchanges in r²SCAN+rVV10 released this share of a whole cycle's measured heat, which includes the film's condensation: 72% for Al₂O₃.", "In 97 random steps of this kind, searched with one potential, a second search with twice the tries found a path more than 0.1 eV lower, or one with no barrier, in 16, where barriers averaged 0.9 eV. Three slower ones hadn't ended, and neither search can find a mechanism that wasn't among its routes.", "On our structures, mostly of non-metals, VASP's single points repeated 133 of r²SCAN+rVV10's barriers to 0.008 eV on average (1% of their mean size), and 159 reaction energies to 0.012 eV (1%). A finer k-mesh moved such values by under 0.01 eV on average (under 1%), and by 0.17 eV at most.", "Energies are electronic ones, extrapolated to no smearing, with no zero-point, thermal or entropy terms and no spin–orbit coupling. They hold for this slab and coverage, and the slab's size wasn't varied for this case."], "reacting_bonds": {"site_and_mechanism": "at an NH₂ bonded to one Si, with that group's own hydrogen, from a start that also touches an NH₂ bonded to one Si (as the search began, since a pair that it drew together doesn't meet on the path)", "bonds_to_form": ["H147–O176", "V160–N143"], "bonds_to_break": ["N143–H147"], "pairs_that_the_search_drew_together": ["V160–N134"], "bonds_free_to_break_or_stay": ["V160–O176"]}, "outcome": "One saddle was found on the path.", "values": [{"quantity": "barrier", "definition": "The energy of the saddle less that of the adsorbed complex. The path itself starts 0.40 eV above the latter, and no barrier between those two was calculated.", "eV": {"r²SCAN+rVV10": 1.05, "HSE06-D3(BJ)": 1.15, "rev-vdW-DF2": 1.14, "RPBE": 1.72, "ωB97M-V": 1.17}, "agreement": "The slab's 4 methods with dispersion span 0.12 eV, or 11% of r²SCAN+rVV10's value.", "zero_point_term_to_add_eV": {"r²SCAN+rVV10": -0.12}}, {"quantity": "saddle's energy from the gas", "definition": "The energy of the saddle less that of the reactants apart. It's negative where the saddle lies below the gas's level.", "eV": {"r²SCAN+rVV10": 0.15, "HSE06-D3(BJ)": 0.14, "rev-vdW-DF2": 0.32, "RPBE": 2.05, "ωB97M-V": 0.2}, "agreement": "The slab's 4 methods with dispersion agree on the sign, and span 0.18 eV, or 120% of r²SCAN+rVV10's value. RPBE, without dispersion, has the same sign as r²SCAN+rVV10."}, {"quantity": "reverse barrier", "definition": "The energy of the saddle less that of the path's end.", "eV": {"r²SCAN+rVV10": 0.71, "HSE06-D3(BJ)": 0.9, "rev-vdW-DF2": 0.76, "RPBE": 1.22, "ωB97M-V": 0.87}, "agreement": "The slab's 4 methods with dispersion span 0.19 eV, or 27% of r²SCAN+rVV10's value.", "zero_point_term_to_add_eV": {"r²SCAN+rVV10": -0.12}}, {"quantity": "largest rise", "definition": "Each method's own largest rise from one state to a later one, between the reactants and the products, among the states that it calculated. In r²SCAN+rVV10 it's from the adsorbed complex to the saddle.", "eV": {"r²SCAN+rVV10": 1.05, "HSE06-D3(BJ)": 1.15, "rev-vdW-DF2": 1.14, "RPBE": 2.05, "ωB97M-V": 1.17}, "agreement": "The slab's 4 methods with dispersion span 0.12 eV, or 11% of r²SCAN+rVV10's value.", "zero_point_term_to_add_eV": {"r²SCAN+rVV10": -0.12}}, {"quantity": "adsorption energy", "definition": "The energy of the adsorbed complex less that of the reactants apart. It's negative where the gas binds, before it reacts. Only places near the reacting sites were searched.", "eV": {"r²SCAN+rVV10": -0.89, "HSE06-D3(BJ)": -1.01, "rev-vdW-DF2": -0.81, "RPBE": 0.33, "ωB97M-V": -0.96}, "agreement": "The slab's 4 methods with dispersion agree on the sign, and span 0.20 eV, or 22% of r²SCAN+rVV10's value. RPBE, without dispersion, has the opposite sign to r²SCAN+rVV10."}, {"quantity": "reaction energy", "definition": "The energy of the products apart less that of the reactants apart. It's negative where the step releases energy. The surface after was relaxed from this path's end, and may not be in its lowest form.", "eV": {"r²SCAN+rVV10": -0.1, "HSE06-D3(BJ)": -0.33, "rev-vdW-DF2": -0.05, "RPBE": 0.6, "ωB97M-V": -0.21}, "agreement": "The slab's 4 methods with dispersion agree on the sign, and span 0.28 eV. RPBE, without dispersion, has the opposite sign to r²SCAN+rVV10."}, {"quantity": "reaction energy before anything leaves", "definition": "The energy of the path's end less that of the reactants apart.", "eV": {"r²SCAN+rVV10": -0.56, "HSE06-D3(BJ)": -0.76, "rev-vdW-DF2": -0.43, "RPBE": 0.83, "ωB97M-V": -0.67}, "agreement": "The slab's 4 methods with dispersion agree on the sign, and span 0.33 eV, or 59% of r²SCAN+rVV10's value. RPBE, without dispersion, has the opposite sign to r²SCAN+rVV10."}, {"quantity": "desorption energy of what leaves", "definition": "The energy of the products apart less that of the path's end. It includes the surface's relaxation afterwards, and no barrier to it was searched for.", "eV": {"r²SCAN+rVV10": 0.46, "HSE06-D3(BJ)": 0.43, "rev-vdW-DF2": 0.38, "RPBE": -0.24, "ωB97M-V": 0.46}, "agreement": "The slab's 4 methods with dispersion agree on the sign, and span 0.08 eV, or 17% of r²SCAN+rVV10's value. RPBE, without dispersion, has the opposite sign to r²SCAN+rVV10."}], "rate_constants": {"about": "log₁₀ of rates in s⁻¹ over one saddle at one site, by harmonic transition-state theory. Each takes its method's energies, and r²SCAN+rVV10's quantum vibrations of the atoms that the zero-point terms cover, with those under 50 cm⁻¹ raised to that. The spread is that of the methods with dispersion. It isn't the whole error, since tunnelling, other paths, anharmonic motion and the other atoms' entropy are left out. None is given where a barrier is too low for the theory, or from a molecule that the method binds by under 3kT. They haven't been checked against measurements, and aren't rates of growth or etching.", "tables": [{"of": "From the adsorbed complex over the saddle. The molecule can desorb instead, so this doesn't rank gases by how readily they react.", "rates": [{"celsius": 100, "log10_per_second": {"r²SCAN+rVV10": -0.2, "HSE06-D3(BJ)": -1.6, "rev-vdW-DF2": -1.4, "RPBE": null, "ωB97M-V": -1.8}, "spread_in_decades": 1.6}, {"celsius": 200, "log10_per_second": {"r²SCAN+rVV10": 2.5, "HSE06-D3(BJ)": 1.4, "rev-vdW-DF2": 1.5, "RPBE": null, "ωB97M-V": 1.2}, "spread_in_decades": 1.3}, {"celsius": 300, "log10_per_second": {"r²SCAN+rVV10": 4.2, "HSE06-D3(BJ)": 3.3, "rev-vdW-DF2": 3.4, "RPBE": null, "ωB97M-V": 3.2}, "spread_in_decades": 1.0}, {"celsius": 400, "log10_per_second": {"r²SCAN+rVV10": 5.4, "HSE06-D3(BJ)": 4.7, "rev-vdW-DF2": 4.8, "RPBE": null, "ωB97M-V": 4.5}, "spread_in_decades": 0.9}]}, {"of": "Backwards from the path's end over the saddle. The molecule can desorb instead, so this doesn't rank gases by how readily they react.", "rates": [{"celsius": 100, "log10_per_second": {"r²SCAN+rVV10": 4.6, "HSE06-D3(BJ)": 2.1, "rev-vdW-DF2": 4.0, "RPBE": null, "ωB97M-V": 2.4}, "spread_in_decades": 2.5}, {"celsius": 200, "log10_per_second": {"r²SCAN+rVV10": 6.3, "HSE06-D3(BJ)": 4.3, "rev-vdW-DF2": 5.8, "RPBE": null, "ωB97M-V": 4.6}, "spread_in_decades": 2.0}, {"celsius": 300, "log10_per_second": {"r²SCAN+rVV10": 7.5, "HSE06-D3(BJ)": 5.8, "rev-vdW-DF2": 7.0, "RPBE": null, "ωB97M-V": 6.0}, "spread_in_decades": 1.7}, {"celsius": 400, "log10_per_second": {"r²SCAN+rVV10": 8.2, "HSE06-D3(BJ)": 6.8, "rev-vdW-DF2": 7.9, "RPBE": null, "ωB97M-V": 7.0}, "spread_in_decades": 1.4}]}]}, "notes": ["A separate search over sites and conformers found no product of this equation alone that lies more than 0.05 eV below this path's."], "states": {"about": "All of these are r²SCAN+rVV10's, unless a key names another method. An atom's number is its place in the cell, and a bonded neighbour is any atom within about 1.3 times the sum of the covalent radii, which at a saddle can be a mere contact. Energies count from the surface before the step, with any arriving gas far away. An imaginary wavenumber is from DFT's curvature along a direction that the optimiser's model gave, so its size is a lower limit. Stiff vibrations are the harmonic ones above 1300 cm⁻¹, of the atoms around the reacting bonds alone. A slab's gap and edges are those of the whole thin slab at its k-points, surface states and underside included, so they aren't the material's own. Where a molecule has no bound empty level, its LUMO is a state of its box. The dipole is the whole cell's, and is positive where its positive end is on top.", "in_order": [{"state": "the surface before the step", "is": "a minimum", "lengths_Å": {"N143–H147": 1.01}, "stiff_vibrations_per_cm": [1534, 1538, 3523, 3525, 3624, 3625], "bonded_neighbours_Å": {"N134": "H140 1.01, H137 1.01, Si86 1.73", "N143": "H149 1.01, H147 1.01, Si89 1.73", "H147": "N143 1.01"}, "bader_charges_e": {"N134": -1.57, "N143": -1.57, "H147": 0.36}, "gap_eV": {"r²SCAN+rVV10": 3.73, "HSE06-D3(BJ)": 4.21}, "band_edges_from_the_vacuum_eV": {"r²SCAN+rVV10": {"highest_filled": -4.25, "lowest_empty": -0.52}, "HSE06-D3(BJ)": {"highest_filled": -4.84, "lowest_empty": -0.63}}, "dipole_e_Å": 0.76}, {"state": "the arriving gas", "is": "a molecule of VC₉H₂₁O₄", "lengths_Å": {"V160–O176": 1.77}, "stiff_vibrations_per_cm": [1303, 1349, 2994], "bonded_neighbours_Å": {"V160": "O161 1.59, O176 1.77, O165 1.77, O187 1.77", "O176": "C174 1.43, V160 1.77"}, "bader_charges_e": {"V160": 2.24, "O176": -1.09}, "homo_lumo_gap_eV": {"r²SCAN+rVV10": 4.06, "HSE06-D3(BJ)": 5.27}}, {"state": "the adsorbed complex", "is": "a minimum off the path, the lowest that was found with the gas whole, which may lie at another site", "energy_eV": -0.89, "lengths_Å": {"V160–O176": 1.76, "O165–H155": 2.13, "O176–H147": 2.17}, "bonded_neighbours_Å": {"H147": "N143 1.01", "H155": "N152 1.01", "V160": "O161 1.59, O187 1.76, O176 1.76, O165 1.77", "O165": "C163 1.43, V160 1.77", "O176": "C174 1.43, V160 1.76"}, "bader_charges_e": {"H147": 0.4, "H155": 0.4, "V160": 2.23, "O165": -1.11, "O176": -1.1, "sum over the atoms from the gas": -0.01}, "gap_eV": {"r²SCAN+rVV10": 1.56, "HSE06-D3(BJ)": 2.57}, "dipole_e_Å": 0.74}, {"state": "the path's start", "is": "a minimum", "energy_eV": -0.49, "lengths_Å": {"H147–O176": 2.22, "V160–N143": 2.21, "N143–H147": 1.01, "V160–N134": 4.03, "V160–O176": 1.85}}, {"state": "the saddle", "is": "a saddle", "energy_eV": 0.15, "lengths_Å": {"H147–O176": 1.21, "V160–N143": 2.04, "N143–H147": 1.27, "V160–N134": 3.92, "V160–O176": 2.21}, "angles_deg": {"N143–H147–O176": 145, "V160–O176–H147": 70, "H147–N143–V160": 76, "O176–V160–N143": 68}, "imaginary_wavenumber_per_cm": 1025, "bonded_neighbours_Å": {"N134": "H140 1.01, H137 1.01, Si86 1.70", "N143": "H149 1.02, H147 1.27, Si89 1.76, V160 2.04", "H147": "O176 1.21, N143 1.27", "V160": "O161 1.58, O165 1.77, O187 1.79, O176 2.21, N143 2.04", "O176": "H147 1.21, C174 1.43, V160 2.21"}, "bader_charges_e": {"N134": -1.64, "N143": -1.68, "H147": 0.56, "V160": 2.23, "O176": -1.19}, "gap_eV": {"r²SCAN+rVV10": 1.29, "HSE06-D3(BJ)": 2.37}, "dipole_e_Å": 0.61}, {"state": "the path's end", "is": "a minimum", "energy_eV": -0.56, "lengths_Å": {"H147–O176": 0.97, "V160–N143": 1.82, "N143–H147": 3.85, "V160–N134": 4.15, "V160–O176": 4.12}, "stiff_vibrations_per_cm": [1338, 1409, 1544, 2976, 3264, 3523, 3640, 3683], "bonded_neighbours_Å": {"N134": "H140 1.01, H137 1.01, Si86 1.72", "N143": "H149 1.03, Si89 1.74, V160 1.82", "H147": "O176 0.97", "V160": "O161 1.59, O187 1.76, O165 1.80, N143 1.82", "O176": "H147 0.97, C174 1.43"}, "bader_charges_e": {"N134": -1.6, "N143": -1.65, "H147": 0.58, "V160": 2.19, "O176": -1.14}, "gap_eV": {"r²SCAN+rVV10": 1.88, "HSE06-D3(BJ)": 2.96}, "dipole_e_Å": 0.5}, {"state": "the surface after the step", "is": "a minimum", "lengths_Å": {"V160–N143": 1.83, "V160–N134": 4.16}, "stiff_vibrations_per_cm": [1545, 3328, 3511, 3633], "bonded_neighbours_Å": {"N134": "H140 1.01, H137 1.01, Si86 1.72", "N143": "H149 1.02, Si89 1.74, V160 1.83", "V160": "O161 1.58, O187 1.77, O165 1.78, N143 1.83"}, "bader_charges_e": {"N134": -1.6, "N143": -1.66, "V160": 2.19}, "gap_eV": {"r²SCAN+rVV10": 2.1, "HSE06-D3(BJ)": 3.17}, "band_edges_from_the_vacuum_eV": {"r²SCAN+rVV10": {"highest_filled": -4.49, "lowest_empty": -2.39}, "HSE06-D3(BJ)": {"highest_filled": -5.08, "lowest_empty": -1.91}}, "dipole_e_Å": 0.56}, {"state": "the leaving gas", "is": "a molecule of C₃H₈O", "lengths_Å": {"H147–O176": 0.96}, "stiff_vibrations_per_cm": [1340, 1390, 2949, 3812], "bonded_neighbours_Å": {"H147": "O176 0.96", "O176": "H147 0.96, C174 1.43"}, "bader_charges_e": {"H147": 0.55, "O176": -1.11}, "homo_lumo_gap_eV": {"r²SCAN+rVV10": 6.3, "HSE06-D3(BJ)": 6.89}}]}, "structures": {"about": "Positions in Å of the reacting groups and the atoms that hold them, with the vacuum along +z. The slab is periodic in its plane, so two bonded atoms may be printed a cell apart. The minima and saddles are r²SCAN+rVV10's.", "the path's start": "Si86 1.54 9.79 13.03; Si89 3.89 11.59 13.00; N134 2.06 8.96 14.42; H137 2.38 9.51 15.21; H140 1.74 8.04 14.65; N143 4.52 12.38 14.49; H147 4.47 13.39 14.41; H149 5.52 12.18 14.51; V160 3.65 12.04 16.49; O161 4.51 12.19 17.81; C162 -0.26 11.54 17.77; C163 1.07 12.27 17.83; C164 1.63 12.30 19.24; O165 1.95 11.62 16.92; H166 -0.66 11.50 16.76; H167 -0.14 10.51 18.13; H168 -0.99 12.04 18.41; H169 0.95 13.30 17.47; H170 2.61 12.77 19.27; H171 0.96 12.85 19.90; H172 1.73 11.28 19.63; C173 5.28 14.90 17.16; C174 3.87 15.05 16.61; C175 2.96 15.74 17.62; O176 3.26 13.84 16.21; H177 5.71 15.90 17.31; H178 5.29 14.37 18.12; H179 5.92 14.36 16.46; H180 3.93 15.68 15.71; H181 2.91 15.15 18.54; H182 1.95 15.84 17.22; H183 3.34 16.74 17.86; C184 3.34 8.88 17.80; C185 4.47 9.22 16.84; C186 5.77 9.46 17.60; O187 4.14 10.33 16.00; H188 3.59 7.96 18.35; H189 2.40 8.73 17.28; H190 3.20 9.68 18.53; H191 4.61 8.38 16.15; H192 6.12 8.52 18.03; H193 6.55 9.85 16.93; H194 5.63 10.18 18.40", "the saddle": "Si86 1.52 9.80 13.04; Si89 3.90 11.60 13.03; N134 1.89 8.96 14.48; H137 2.54 9.35 15.15; H140 1.80 7.96 14.51; N143 4.49 12.35 14.50; H147 4.05 13.43 15.01; H149 5.50 12.47 14.44; V160 3.84 11.79 16.35; O161 4.81 12.11 17.56; C162 0.02 11.62 17.92; C163 1.36 12.34 17.89; C164 2.05 12.29 19.24; O165 2.16 11.74 16.88; H166 -0.46 11.65 16.94; H167 0.17 10.57 18.19; H168 -0.64 12.08 18.65; H169 1.22 13.39 17.59; H170 3.05 12.74 19.20; H171 1.46 12.83 19.98; H172 2.16 11.26 19.58; C173 5.47 14.91 17.08; C174 4.06 15.11 16.53; C175 3.13 15.64 17.61; O176 3.49 13.94 15.95; H177 5.91 15.88 17.31; H178 5.47 14.30 17.98; H179 6.11 14.42 16.33; H180 4.12 15.85 15.72; H181 3.08 14.94 18.44; H182 2.13 15.78 17.21; H183 3.49 16.60 17.99; C184 3.34 8.49 17.72; C185 4.52 8.93 16.86; C186 5.74 9.24 17.71; O187 4.13 10.05 16.06; H188 3.60 7.58 18.27; H189 2.46 8.29 17.10; H190 3.09 9.27 18.44; H191 4.77 8.14 16.14; H192 6.12 8.31 18.15; H193 6.54 9.68 17.11; H194 5.50 9.93 18.51", "the path's end": "Si86 1.53 9.79 13.03; Si89 3.89 11.61 13.01; N134 2.09 8.96 14.42; H137 2.24 9.52 15.25; H140 1.75 8.03 14.62; N143 4.46 12.46 14.42; H147 3.11 15.10 16.88; H149 5.38 12.87 14.23; V160 4.07 12.15 16.18; O161 5.33 12.66 17.00; C162 0.93 11.87 17.98; C163 1.88 13.05 17.92; C164 2.86 13.07 19.08; O165 2.58 13.04 16.66; H166 0.21 11.89 17.17; H167 1.49 10.94 17.92; H168 0.39 11.88 18.93; H169 1.31 13.99 17.92; H170 3.56 13.89 18.99; H171 2.31 13.18 20.02; H172 3.42 12.13 19.12; C173 5.37 16.16 17.75; C174 4.15 16.76 17.07; C175 3.83 18.15 17.58; O176 2.99 15.96 17.30; H177 6.26 16.78 17.57; H178 5.21 16.11 18.83; H179 5.57 15.15 17.38; H180 4.34 16.80 15.98; H181 3.61 18.11 18.65; H182 2.95 18.55 17.07; H183 4.67 18.83 17.42; C184 3.41 8.55 17.87; C185 4.42 9.25 16.99; C186 5.70 9.59 17.73; O187 3.81 10.43 16.45; H188 3.81 7.60 18.22; H189 2.48 8.35 17.33; H190 3.17 9.17 18.75; H191 4.64 8.62 16.12; H192 6.18 8.66 18.06; H193 6.39 10.14 17.09; H194 5.49 10.20 18.60"}, "run_times": ["search for the step's paths with the learned potential PET-MAD and D3(BJ) (194 atoms): 15,704 s on 16 vCPUs (AMD EPYC).", "first guesses at the step's saddles with the learned potential PET-MAD and D3(BJ) (194 atoms): 768 s on 16 vCPUs (Intel Xeon).", "searches for saddles and their ends with a learned potential, and not DFT, 3 runs (194 atoms): 53 to 363 s each on one shared H100.", "turning groups about their bonds, with no energies: 5 s on 4 vCPUs (AMD EPYC).", "relaxations with a learned potential, and not DFT, 2 runs (182 to 194 atoms): 28 to 60 s each on one shared H100.", "checks of the proposed structures with the learned potential PET-MAD and D3(BJ), 2 runs (194 atoms): 153 to 1,939 s each on 8 vCPUs (AMD EPYC, Intel Xeon).", "r²SCAN+rVV10 relaxation in our DFT code, with the learned potential PET-MAD choosing the steps, 11 runs (159 to 194 atoms): 39 to 270 s each on 16 vCPUs (AMD EPYC, Intel Xeon).", "r²SCAN+rVV10 single point in our DFT code, with a search for lower electronic states, 14 runs (159 to 194 atoms): 52 to 333 s each on 16 vCPUs (AMD EPYC, AMD EPYC 9755, Intel Xeon).", "r²SCAN+rVV10 relaxation of a molecule in our DFT code, with the learned potential PET-MAD choosing the steps (35 atoms): 56 s on 16 vCPUs (Intel Xeon).", "r²SCAN+rVV10 single point of a molecule in our DFT code, with a search for lower electronic states (35 atoms): 51 s on 16 vCPUs (AMD EPYC).", "r²SCAN+rVV10 search for saddles and their ends in our DFT code, with the learned potential PET-MAD choosing the steps (194 atoms): 2,843 s on 16 vCPUs (Intel Xeon).", "search for the lowest product with the learned potential PET-MAD and D3(BJ) (194 atoms): 672 s on 16 vCPUs (Intel Xeon).", "r²SCAN+rVV10 relaxation of a molecule in our DFT code, with the learned potential PET-MAD choosing the steps, 2 runs (12 atoms): 38 to 60 s each on 8 vCPUs (AMD EPYC, Intel Xeon).", "r²SCAN+rVV10 single point of a molecule in our DFT code, with a search for lower electronic states, 2 runs (12 atoms): 38 to 74 s each on 8 vCPUs (AMD EPYC, Intel Xeon).", "rev-vdW-DF2 single point of a molecule in our DFT code, with a search for lower electronic states (35 atoms): 38 s on 16 vCPUs (AMD EPYC).", "RPBE single point of a molecule in our DFT code, with a search for lower electronic states (35 atoms): 22 s on 16 vCPUs (AMD EPYC).", "HSE06-D3(BJ) single point of a molecule in our DFT code, with a search for lower electronic states (35 atoms): 92 s on 16 vCPUs (AMD EPYC).", "ωB97M-V single point of a molecule in our DFT code, with a search for lower electronic states (35 atoms): 306 s on 16 vCPUs (AMD EPYC).", "rev-vdW-DF2 single point of a molecule in our DFT code, with a search for lower electronic states (12 atoms): 26 s on 8 vCPUs (AMD EPYC 9755).", "RPBE single point of a molecule in our DFT code, with a search for lower electronic states (12 atoms): 9 s on 8 vCPUs (AMD EPYC 9755).", "HSE06-D3(BJ) single point of a molecule in our DFT code, with a search for lower electronic states (12 atoms): 27 s on 8 vCPUs (AMD EPYC 9755).", "ωB97M-V single point of a molecule in our DFT code, with a search for lower electronic states (12 atoms): 133 s on 8 vCPUs (AMD EPYC 9755).", "rev-vdW-DF2 single point in our DFT code, with a search for lower electronic states (159 atoms): 59 s on 16 vCPUs (AMD EPYC).", "RPBE single point in our DFT code, with a search for lower electronic states (159 atoms): 32 s on 16 vCPUs (AMD EPYC).", "HSE06-D3(BJ) single point in our DFT code, with a search for lower electronic states (159 atoms): 16 s on one H200.", "ωB97M-V single point in our DFT code, with a search for lower electronic states (159 atoms): 24 s on one H200.", "rev-vdW-DF2 single points on 4 structures in our DFT code, with a search for lower electronic states (194 atoms): 221 s on 16 vCPUs (AMD EPYC).", "RPBE single points on 4 structures in our DFT code, with a search for lower electronic states (194 atoms): 142 s on 16 vCPUs (AMD EPYC).", "HSE06-D3(BJ) single points on 4 structures in our DFT code, with a search for lower electronic states (194 atoms): 62 s on one H100.", "ωB97M-V single points on 4 structures in our DFT code, with a search for lower electronic states (194 atoms): 135 s on one H100.", "r²SCAN+rVV10 force constants by finite differences in our DFT code, 6 runs (35 to 194 atoms): 469 to 2,096 s each on 16 vCPUs (AMD EPYC, Intel Xeon).", "r²SCAN+rVV10 force constants by finite differences in our DFT code (12 atoms): 107 s on 8 vCPUs (AMD EPYC 9755)."]}